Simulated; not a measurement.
{"formula": "TeS7Cl2", "space_group": "Pnma", "property": "effective masses", "method": {"name": "r²SCAN+rVV10 without spin–orbit coupling or phonons, as the bare bands' conductivity masses, averaged over each edge's carriers at 300 K", "program": "The DFT code and BoltzTraP2 26.3.1", "known_error": "We have no test on crystals of molecules, whose masses depend strongly on the functional, and whose real carriers often hop as small polarons."}, "notes": ["A carrier's mass is the harmonic mean over directions.", "The distance to the next band is the least at one k-point, among the states within 0.1 eV of the edge.", "Spin–orbit coupling on its heavy atoms can change the masses markedly.", "Coordinates of k are in the reciprocal axes of the conventional cell.", "The remaining notes are on the crystal's structure and ground state.", "In a crystal of molecules, the gap in r²SCAN+rVV10 was typically 35 to 45% narrower than by G₀W₀ in our tests."], "caution": "The crystal's structure or ground state is in some doubt; see the notes after the results.", "structure": {"cell": {"a": 8.918, "b": 8.81, "c": 13.397}, "sites": [["Te", "4c", 0.1759, 0.25, 0.0961], ["S", "4c", 0.2459, 0.25, 0.7322], ["S", "8d", 0.1399, 0.564, 0.2845], ["S", "8d", 0.1757, 0.534, 0.5289], ["S", "8d", 0.2379, 0.5375, 0.8986], ["Cl", "4c", 0.0051, 0.25, 0.9555], ["Cl", "4c", 0.4051, 0.25, 0.2092]], "relaxed_in": "r²SCAN+rVV10", "starting_structure": "a calculated one from the Materials Project"}, "values": {"electron_mass_mₑ": 2.4, "electron_masses_by_direction_mₑ": {"along c": 1.8, "along b": 2.1, "along a": 4.8}, "electron_density_of_states_mass_mₑ": 3.7, "effective_density_of_conduction_states_at_300_K_per_cm3": 1.8e+20, "conduction_bottom_at": "near k = (0, 0, 0.28)", "distance_to_the_next_conduction_band_eV": 0.0, "hole_mass_mₑ": 2.4, "hole_masses_by_direction_mₑ": {"along a": 1.4, "along c": 3.3, "along b": 4.1}, "hole_density_of_states_mass_mₑ": 3.3, "effective_density_of_valence_states_at_300_K_per_cm3": 1.5e+20, "valence_top_at": "Γ", "distance_to_the_next_valence_band_eV": 0.0}, "ground_state": {"method": "r²SCAN+rVV10", "program": "dft", "energy_above_hull_meV_per_atom": 0, "magnetic_order": "none"}, "notes_on_the_results": {"notes": ["The remaining notes are on the crystal's structure and ground state.", "Learned potentials relaxed some other structures of this formula and put them higher, and DFT didn't calculate them, so one may still be lower."]}, "run_times": {"this_property": ["r²SCAN+rVV10 single point with band energies, 7 runs (40 atoms, 8 k-points): from 6 s (bands at 2 k-points) to 1.7 min (bands at 320 k-points) on 16 vCPUs (AMD EPYC), summing to 6.5 min.", "BoltzTraP2, band interpolation and Boltzmann transport (40 atoms, 20 bands, 618 irreducible k-points): 21 s on 4 vCPUs (AMD EPYC).", "Together these used 1.8 vCPU-hours."]}}